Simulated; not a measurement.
{"formula": "ZrGa3", "space_group": "Pm-3m", "property": "relaxed structure and formation energy", "method": {"name": "r²SCAN", "program": "dft", "known_error": "On alloys and other crystals with few anions or none in our tests, it missed measured formation enthalpies by 0.05 eV per atom and volumes by 1.5% on average. Its competing phases and elements may have used any of our builds. Put on one zero, their energies agreed within 0.13 meV per atom in nine of ten, but about one magnetic run in fifty ended in another state."}, "notes": ["A learned potential took the relaxation's first steps, and DFT finished it. No distortion of lower symmetry was looked for, except any that an order of spins or orbitals brings, so the crystal may be unstable against one.", "The hull is built from a list of measured and predicted phases of these elements, in the same method. Most of those were relaxed by a learned potential and then loosely by DFT, which in a few left the potential's cell as it was.", "In our tests the cohesive energies of 22 transition metals missed by 0.4 eV per atom on average, and a compound carries its elements' errors in proportion.", "The states at the Fermi level are averaged over about 0.1 eV.", "The formation energy is relative to ω-Zr (lower in r²SCAN than its usual form) and α-Ga."], "structure": {"cell": {"a": 4.09}, "sites": [["Zr", "1a", 0, 0, 0], ["Ga", "3c", 0, 0.5, 0.5]], "relaxed_in": "r²SCAN", "before_relaxation": {"source": "a calculated one from the Alexandria database", "space_group": "Pm-3m", "cell": {"a": 4.126}, "sites": [["Zr", "1a", 0, 0, 0], ["Ga", "3c", 0, 0.5, 0.5]]}}, "values": {"formation_energy_eV_per_atom": -0.481, "energy_above_hull_meV_per_atom": 40, "cohesive_energy_eV_per_atom": 4.03, "band_gap_eV": 0.0, "states_at_fermi_level_per_eV_per_atom": 0.36, "unenhanced_sommerfeld_coefficient_mJ_per_K2_per_mol_of_atoms": 0.85, "density_g_per_cm3": 7.29, "volume_Å3_per_atom": 17.1, "magnetic_order": "none", "dimensions_of_bonding": 3, "is_polar": false, "nearest_neighbours_Å": {"Zr–Ga": 2.89}, "neighbours": {"Zr": "12 Ga at 2.89 Å [cuboctahedron]", "Ga": "4 Zr at 2.89 Å and 8 Ga at 2.89 Å [cuboctahedron]"}, "lowest_mixture_of_other_formulas": [{"formula": "ZrGa2", "space_group": "Imma", "share_of_atoms": 0.75, "formation_energy_eV_per_atom": -0.642, "structure_is_from": "our own calculations"}, {"formula": "Ga", "share_of_atoms": 0.25}], "energy_above_that_mixture_meV_per_atom": 0}, "measured": ["Measured on ZrGa3 (tetragonal, I4/mmm): Sommerfeld coefficient 0.625 mJ/(K²·mol of atoms).", "Measured on Ga3Zr (I4/mmm): band gap 0 eV (a metal, no gap).", "Measured on ZrGa3 (I4/mmm): volume 17.21 Å³/atom (diffraction)."], "notes_on_the_results": {"notes": ["The crystal lies 40 meV per atom above another structure of this formula, one from the Materials Project in space group I4/mmm. That structure has a formation energy of −0.521 eV per atom and 17.0 Å³ per atom, and is listed with 8 atoms in its primitive cell. On its own mesh of k-points, that structure's gap is zero in r²SCAN.", "The ZrGa₂ in the mixture lies 26 meV per atom below a measured form, which is in space group Cmmm (COD 1522709).", "The relaxed crystal is itself among the listed phases, one built by analogy with a form of ZrAl₃.", "No lower state came from starting with parallel or opposed spins."]}, "run_times": {"relaxation_and_ground_state": ["The learned potential PET-MAD, first guess at the structure, which DFT may not use (4 atoms): 12 s on 4 vCPUs (Intel Xeon).", "r²SCAN single point, 8 runs: from 4 s (4 atoms, 500 k-points, spin-polarised, light settings) to 13 s (8 atoms, 216 k-points, spin-polarised, light settings) on 4 vCPUs, summing to 63 s.", "r²SCAN relaxation, 2 runs (4 atoms): 14 s (9×9×9 k-mesh, 5 steps) and 14 s (3,456 k-points, 4 steps) on 4 vCPUs.", "r²SCAN single point with band energies (4 atoms, 686 k-points, bands at 140 k-points): 12 s on 4 vCPUs (Intel Xeon).", "Together these used 7.7 vCPU-minutes."]}}